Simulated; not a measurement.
{"material": "Hf0.25Zr0.75O2 with Ga on 6.25% of the cation sites and compensating vacancies on 1.56% of the O sites, stress-free", "wanted": "its permittivity, stiffness and piezoelectric constants", "series": ["Fluorite oxides with 2 Ga on cation sites and 1 anion vacancy, in a cell of 32 formula units, stress-free: the host changes", "Hf0.25Zr0.75O2 with 2 X on cation sites and 1 anion vacancy, in a cell of 32 formula units, stress-free: the element X changes", "Hf0.25Zr0.75O2 with 2n Ga on cation sites and n anion vacancies, in a cell of 32 formula units, stress-free: the number n changes"], "method": "Plane-wave PAW DFT in our DFT code, at 0 K, in a neutral periodic cell of 32 formula units, Zr23Hf7Ga2O63, with a smooth cutoff centred at 570 eV (510 in HSE06). Structures were searched with the learned potential PET-MAD, and relaxed on the forces of r²SCAN+rVV10. The cations are in one fixed quasi-random arrangement. Vacancies and guest anions are on the lowest sites that a search of each stress-free phase found. The search for the tetragonal phase leans against forms in which Hf and Zr lose their eighth bond, so such a form can lie lower. The cell's edges are relaxed and its angles held, but for the monoclinic one. Values in r²SCAN, PBEsol, LDA and HSE06 are each relaxed again in that functional, on its own lattice. Gaps are between the last filled and the first empty level on four k-points that include Γ, after a search for lower electronic states. Optical permittivities and Born charges are by perturbation theory, on k-points that our DFT code refines. The ions' harmonic response, the stiffness and the Berry phases are by finite differences on the k-point (¼, ¼, ¼), and in HSE06 on those four points.", "definitions": "Permittivities are relative and at fixed strain, stiffnesses are at fixed field, and piezoelectric constants are the proper ones. All are those of one domain, with no part from moving walls, hopping defects or a change of phase. Axes 1, 2 and 3 are x, y and z, which lie along or near each cell's a, b and c. In the polar phase a is the long axis, and c points along the polarisation as counted from the fluorite structure. The tetragonal phase has a cell like the fluorite's, and its fourfold axis is that of its largest shift, which is usually a. d33f is along c, with the plane across it clamped. A mean is a third of the trace. The effective polar frequency is that at which one vibration with all the Born charges' strength would give the ions' part of the permittivity. The shifts are means along axis 3, for a field or a strain along it, and linearity is tested only there. Coordinations are Hoppe's effective ones.", "known_errors": ["Mean errors of r²SCAN+rVV10 against measurements at room temperature, with marks that were set beforehand: monoclinic and polar fluorites' static permittivity, 17% on 4 values (mark 25%); bulk yttria-stabilised zirconia's static permittivity, 21% on 4 values (mark 20%) and 44% on 1 change with doping, which misses; doped tetragonal and cubic films' static permittivity, 41% on 6 values (mark 25%), which misses; yttria-stabilised zirconia's optical permittivity, 9% on 1 value (mark 10%).", "For HfO2 and its alloys alone, the sizes were off by these amounts: static permittivity −31 to +145% (8 values).", "For ZrO2 and its alloys alone, the sizes were off by these amounts: static permittivity −11 to +27% (6 values); optical permittivity +9% (1 value).", "Laboratories differ by up to about half on these permittivities. Stiffnesses, piezoelectric constants, strained films and uncompensated vacancies weren't checked against measurements.", "Against denser k-meshes, in one or two doped cells, the semilocal permittivities, stiffnesses and e33 moved by 0.2% at most, and the shears' e by under 2%, but the one k-point splits tetragonal HfO2's two equal principal values by up to 6%.", "In 16 polar cells VASP, along our DFT code's patterns of shifts, differed on average by 2.9% in the ions' part of ε33, 3.7% in e33 and 0.6% in C33.", "In 3 doped hafnias, the standard deviation between two or three quasi-random arrangements was 0 to 2% in the monoclinic phase's mean static permittivity, 1 to 5% in the polar one's, 18 to 39% in the tetragonal one's and 7 to 43% in e33.", "In 5 doped zirconias, the standard deviation between two or three quasi-random arrangements was 0 to 1% in the monoclinic phase's mean static permittivity, 1 to 10% in the polar one's, 2 to 7% in the tetragonal one's and 3 to 32% in e33."], "phases": {"polar orthorhombic (Pca2₁)": {"mean_static_permittivity": {"r²SCAN+rVV10": 26.7, "r²SCAN": 27.4, "PBEsol": 27.9, "LDA": 26.9, "HSE06": 26.1}, "static_permittivity_11_22_33": {"r²SCAN+rVV10": [20.7, 26.7, 32.6], "r²SCAN": [21.1, 28.0, 33.1], "PBEsol": [22.1, 28.4, 33.2], "LDA": [21.0, 26.8, 32.8], "HSE06": [20.4, 26.7, 31.1]}, "mean_optical_permittivity": {"r²SCAN+rVV10": 4.91, "r²SCAN": 4.89, "PBEsol": 5.36, "LDA": 5.35, "HSE06": 4.56}, "e33_C_per_m2": {"r²SCAN+rVV10": -1.25, "r²SCAN": -1.11, "PBEsol": -1.18, "LDA": -1.28, "HSE06": -1.08}, "e31_C_per_m2": {"r²SCAN+rVV10": -1.35, "r²SCAN": -1.69, "PBEsol": -1.19, "LDA": -0.53, "HSE06": -1.77}, "e32_C_per_m2": {"r²SCAN+rVV10": -1.76, "r²SCAN": -1.74, "PBEsol": -1.66, "LDA": -1.53, "HSE06": -1.64}, "e15_C_per_m2": {"r²SCAN+rVV10": -0.21, "r²SCAN": -0.28, "PBEsol": -0.22, "LDA": -0.1, "HSE06": -0.31}, "e24_C_per_m2": {"r²SCAN+rVV10": 0.96, "r²SCAN": 0.96, "PBEsol": 1.0, "LDA": 1.06, "HSE06": 0.85}, "d33_pm_per_V": {"r²SCAN+rVV10": -1.5, "r²SCAN": -0.9, "PBEsol": -1.5, "LDA": -2.3, "HSE06": -0.8}, "d31_pm_per_V": {"r²SCAN+rVV10": -2.5, "r²SCAN": -4.2, "PBEsol": -2.0, "LDA": 0.6, "HSE06": -4.8}, "d32_pm_per_V": {"r²SCAN+rVV10": -3.4, "r²SCAN": -3.2, "PBEsol": -3.4, "LDA": -3.4, "HSE06": -2.7}, "d15_pm_per_V": {"r²SCAN+rVV10": -3.3, "r²SCAN": -4.8, "PBEsol": -3.6, "LDA": -1.4, "HSE06": -5.6}, "d24_pm_per_V": {"r²SCAN+rVV10": 13.5, "r²SCAN": 13.6, "PBEsol": 15.0, "LDA": 15.4, "HSE06": 11.4}, "d33f_pm_per_V": {"r²SCAN+rVV10": -3.32, "r²SCAN": -2.97, "PBEsol": -3.26, "LDA": -3.38, "HSE06": -2.82}, "C11_C22_C33_GPa": {"r²SCAN+rVV10": [328, 387, 393], "r²SCAN": [306, 382, 391], "PBEsol": [319, 371, 377], "LDA": [353, 395, 396], "HSE06": [302, 392, 400]}, "C23_C13_C12_GPa": {"r²SCAN+rVV10": [132, 102, 131], "r²SCAN": [130, 93, 119], "PBEsol": [129, 103, 130], "LDA": [139, 119, 150], "HSE06": [131, 89, 117]}, "C44_C55_C66_GPa": {"r²SCAN+rVV10": [73, 63, 102], "r²SCAN": [71, 57, 96], "PBEsol": [67, 60, 98], "LDA": [70, 66, 106], "HSE06": [75, 55, 96]}, "Hill_bulk_and_shear_moduli_GPa": {"r²SCAN+rVV10": [202, 93], "r²SCAN": [193, 89], "PBEsol": [197, 88], "LDA": [216, 94], "HSE06": [193, 91]}, "gap_eV": {"r²SCAN+rVV10": 4.02, "r²SCAN": 4.04, "PBEsol": 3.57, "LDA": 3.6, "HSE06": 5.19}, "lattice_constants_A": {"r²SCAN+rVV10": [5.252, 5.04, 5.07], "r²SCAN": [5.273, 5.051, 5.084], "PBEsol": [5.241, 5.033, 5.061], "LDA": [5.191, 4.997, 5.022], "HSE06": [5.261, 5.04, 5.073]}, "what_explains_them_in_r²SCAN+rVV10": {"volume_per_cation_site_A3": 33.55, "density_g_per_cm3": 6.951, "by_element": {"Ga": {"coordination": 4.9, "bond_A": 1.958, "bader_charge_e": 2.01, "mean_born_charge_e": 3.5, "shift_against_O_pm_per_MV_per_cm": 1.15, "shift_against_O_pm_per_percent_of_strain": -1.42}, "Zr": {"coordination": 6.5, "bond_A": 2.138, "bader_charge_e": 2.69, "mean_born_charge_e": 5.32, "shift_against_O_pm_per_MV_per_cm": 1.22, "shift_against_O_pm_per_percent_of_strain": -0.97}, "Hf": {"coordination": 6.6, "bond_A": 2.127, "bader_charge_e": 2.73, "mean_born_charge_e": 5.23, "shift_against_O_pm_per_MV_per_cm": 1.11, "shift_against_O_pm_per_percent_of_strain": -0.79}, "O": {"coordination": 3.3, "bond_A": 2.124, "bader_charge_e": -1.35, "mean_born_charge_e": -2.63}}, "largest_shear_stress_that_the_held_shape_leaves_GPa": 0.5, "anions'_mean_polar_shift_A": 0.24, "vacancies'_and_guest_anions'_sites": [{"what": "anion vacancy", "bonded_sites": ["Ga", "Zr", "Zr"], "nearest_dopant_A": 2.1}], "effective_polar_frequency_per_cm": 283, "ions'_part_of_the_permittivity_33": {"linear": 27.7, "between fields of ±1 MV/cm": 27.8}, "with_the_ions_clamped": {"e33_C_per_m2": 0.58, "C33_GPa": 438}, "ions'_part_of_e33_C_per_m2": {"linear": -1.84, "between strains of ±0.5%": -1.84}}}, "tetragonal (P4₂/nmc)": {"mean_static_permittivity": {"r²SCAN+rVV10": 47.3, "r²SCAN": 58.4, "PBEsol": 49.6, "LDA": 38.1, "HSE06": 54.3}, "static_permittivity's_principal_values": {"r²SCAN+rVV10": [18.8, 52.1, 70.9], "r²SCAN": [18.7, 61.1, 95.3], "PBEsol": [20.2, 56.1, 72.6], "LDA": [20.7, 44.5, 49.2], "HSE06": [19.0, 56.3, 87.7]}, "mean_optical_permittivity": {"r²SCAN+rVV10": 4.95, "r²SCAN": 4.92, "PBEsol": 5.41, "LDA": 5.42, "HSE06": 4.6}, "Hill_bulk_and_shear_moduli_GPa": {"r²SCAN+rVV10": [188, 66]}, "gap_eV": {"r²SCAN+rVV10": 4.43, "r²SCAN": 4.41, "PBEsol": 3.99, "LDA": 4.05, "HSE06": 5.58}, "lattice_constants_A": {"r²SCAN+rVV10": [5.186, 5.062, 5.063], "r²SCAN": [5.214, 5.074, 5.074], "PBEsol": [5.167, 5.053, 5.055], "LDA": [5.098, 5.014, 5.018], "HSE06": [5.193, 5.061, 5.062]}, "share_of_Hf_and_Zr_with_eight_bonds_of_those_that_vacancies_allow": {"r²SCAN+rVV10": 0.99, "r²SCAN": 0.91, "PBEsol": 0.99, "LDA": 1.0, "HSE06": 0.95}, "what_explains_them_in_r²SCAN+rVV10": {"volume_per_cation_site_A3": 33.22, "density_g_per_cm3": 7.02, "by_element": {"Ga": {"coordination": 4.0, "bond_A": 1.892, "bader_charge_e": 1.99, "mean_born_charge_e": 3.31, "shift_against_O_pm_per_MV_per_cm": 1.29}, "Zr": {"coordination": 6.6, "bond_A": 2.148, "bader_charge_e": 2.69, "mean_born_charge_e": 5.37, "shift_against_O_pm_per_MV_per_cm": 2.24}, "Hf": {"coordination": 6.4, "bond_A": 2.127, "bader_charge_e": 2.73, "mean_born_charge_e": 5.28, "shift_against_O_pm_per_MV_per_cm": 2.85}, "O": {"coordination": 3.2, "bond_A": 2.125, "bader_charge_e": -1.35, "mean_born_charge_e": -2.65}}, "largest_shear_stress_that_the_held_shape_leaves_GPa": 0.5, "anions'_mean_tetragonal_shift_along_a_b_c_A": [0.27, 0.0, 0.05], "vacancies'_and_guest_anions'_sites": [{"what": "anion vacancy", "bonded_sites": ["Ga", "Hf", "Zr", "Zr"], "nearest_dopant_A": 2.4}], "effective_polar_frequency_per_cm": 204, "ions'_part_of_the_permittivity_33": {"linear": 57.2, "between fields of ±1 MV/cm": 56.8}}}, "monoclinic (P2₁/c)": {"mean_static_permittivity": {"r²SCAN+rVV10": 18.9, "r²SCAN": 19.2, "PBEsol": 19.8, "LDA": 18.9, "HSE06": 18.5}, "static_permittivity's_principal_values": {"r²SCAN+rVV10": [15.9, 19.7, 21.2], "r²SCAN": [16.2, 19.8, 21.5], "PBEsol": [16.7, 20.5, 22.2], "LDA": [15.9, 19.7, 21.2], "HSE06": [15.8, 19.0, 20.6]}, "mean_optical_permittivity": {"r²SCAN+rVV10": 4.74, "r²SCAN": 4.71, "PBEsol": 5.15, "LDA": 5.15, "HSE06": 4.39}, "Hill_bulk_and_shear_moduli_GPa": {"r²SCAN+rVV10": [178, 86]}, "gap_eV": {"r²SCAN+rVV10": 4.15, "r²SCAN": 4.19, "PBEsol": 3.61, "LDA": 3.6, "HSE06": 5.36}, "lattice_constants_A": {"r²SCAN+rVV10": [5.302, 5.125, 5.179], "r²SCAN": [5.332, 5.145, 5.179], "PBEsol": [5.3, 5.122, 5.169], "LDA": [5.242, 5.077, 5.139], "HSE06": [5.324, 5.143, 5.162]}, "what_explains_them_in_r²SCAN+rVV10": {"angles_deg": [90.0, 90.0, 99.1], "volume_per_cation_site_A3": 34.73, "density_g_per_cm3": 6.716, "by_element": {"Ga": {"coordination": 5.1, "bond_A": 1.985, "bader_charge_e": 2.0, "mean_born_charge_e": 3.5, "shift_against_O_pm_per_MV_per_cm": 0.77}, "Zr": {"coordination": 6.5, "bond_A": 2.132, "bader_charge_e": 2.68, "mean_born_charge_e": 5.23, "shift_against_O_pm_per_MV_per_cm": 0.56}, "Hf": {"coordination": 6.7, "bond_A": 2.128, "bader_charge_e": 2.72, "mean_born_charge_e": 5.19, "shift_against_O_pm_per_MV_per_cm": 0.53}, "O": {"coordination": 3.4, "bond_A": 2.124, "bader_charge_e": -1.34, "mean_born_charge_e": -2.6}}, "largest_shear_stress_that_the_held_shape_leaves_GPa": 0.7, "vacancies'_and_guest_anions'_sites": [{"what": "anion vacancy", "bonded_sites": ["Ga", "Zr", "Zr"], "nearest_dopant_A": 2.1}], "effective_polar_frequency_per_cm": 345, "ions'_part_of_the_permittivity_33": {"linear": 14.8, "between fields of ±1 MV/cm": 14.8}}}}, "changes": {"from": "Hf0.25Zr0.75O2, stress-free", "the polar phase's mean static permittivity": {"r²SCAN+rVV10": 2.8, "r²SCAN": 2.7, "PBEsol": 2.6, "LDA": 3.3, "HSE06": 2.4, "methods_agree_on_the_sign": "yes"}, "the polar phase's e33, in C/m²": {"r²SCAN+rVV10": 0.34, "r²SCAN": 0.32, "PBEsol": 0.32, "LDA": 0.41, "HSE06": 0.3, "methods_agree_on_the_sign": "yes"}, "the polar phase's d33 with its plane clamped, in pm/V": {"r²SCAN+rVV10": 0.83, "r²SCAN": 0.72, "PBEsol": 0.79, "LDA": 1.07, "HSE06": 0.61, "methods_agree_on_the_sign": "yes"}, "the tetragonal phase's mean static permittivity": {"r²SCAN+rVV10": -6.2, "r²SCAN": -6.8, "PBEsol": -7.0, "LDA": -4.7, "HSE06": -2.6, "methods_agree_on_the_sign": "yes"}, "the monoclinic phase's mean static permittivity": {"r²SCAN+rVV10": -0.2, "r²SCAN": -0.3, "PBEsol": -0.2, "LDA": -0.1, "HSE06": -0.2, "methods_agree_on_the_sign": "too close to tell"}}, "r²SCAN+rVV10_structure_of_the_polar_phase": {"cell_A": [[10.505, 0.0, 0.0], [0.0, 10.08, 0.0], [0.0, 0.0, 10.141]], "fractional_positions": {"Ga": "0.0003 0.9956 0.9934; 0.7747 0.5054 0.7342", "Zr": "0.9860 0.9934 0.4981; 0.0128 0.7611 0.7534; 0.9795 0.4928 0.9956; 0.9881 0.4944 0.4971; 0.0044 0.2552 0.7512; 0.0165 0.2542 0.2501; 0.7647 0.9909 0.7537; 0.7572 0.9879 0.2564; 0.7365 0.7488 0.9877; 0.7351 0.7571 0.5015; 0.7666 0.4908 0.2531; 0.7282 0.2724 0.9849; 0.4909 0.9888 0.0034; 0.4859 0.9920 0.5037; 0.4864 0.4921 0.5044; 0.5090 0.2573 0.7502; 0.5215 0.2572 0.2561; 0.2647 0.9899 0.7553; 0.2337 0.7584 0.5007; 0.2589 0.4929 0.7506; 0.2645 0.4892 0.2531; 0.2301 0.2522 0.0010; 0.2354 0.2575 0.5033", "Hf": "0.0160 0.7651 0.2423; 0.7379 0.2651 0.5101; 0.5143 0.7519 0.7500; 0.5179 0.7527 0.2487; 0.4769 0.4903 0.0033; 0.2693 0.9902 0.2515; 0.2360 0.7569 0.0017", "O": "0.8621 0.8534 0.8672; 0.8855 0.8602 0.6201; 0.8629 0.8528 0.3680; 0.8962 0.9009 0.1166; 0.9295 0.5965 0.8222; 0.8182 0.5921 0.5691; 0.9343 0.5933 0.3175; 0.8182 0.5934 0.0786; 0.8473 0.3746 0.8612; 0.8897 0.3593 0.6186; 0.8662 0.3556 0.3723; 0.8808 0.3424 0.1151; 0.9133 0.1069 0.8662; 0.8259 0.1018 0.5903; 0.9257 0.0925 0.3231; 0.6128 0.8858 0.8735; 0.6354 0.8950 0.6251; 0.6149 0.8919 0.3734; 0.6454 0.8796 0.1238; 0.6796 0.6462 0.8164; 0.5646 0.6629 0.5698; 0.6807 0.6548 0.3246; 0.5653 0.6539 0.0708; 0.5937 0.3770 0.8883; 0.6413 0.3995 0.6387; 0.6180 0.3915 0.3822; 0.6324 0.3935 0.1284; 0.6724 0.1517 0.8269; 0.5707 0.1622 0.5743; 0.6855 0.1559 0.3371; 0.6085 0.1349 0.0917; 0.3652 0.8537 0.8774; 0.3853 0.8556 0.6275; 0.3662 0.8554 0.3754; 0.3940 0.8559 0.1256; 0.4287 0.5894 0.8237; 0.3166 0.5910 0.5717; 0.4323 0.5888 0.3216; 0.3126 0.5888 0.0746; 0.3512 0.3582 0.8756; 0.3842 0.3587 0.6261; 0.3681 0.3539 0.3772; 0.3865 0.3504 0.1263; 0.4286 0.0928 0.8327; 0.3223 0.0934 0.5793; 0.4352 0.0904 0.3247; 0.3276 0.0925 0.0775; 0.1120 0.8978 0.8837; 0.1356 0.8947 0.6274; 0.1137 0.8933 0.3753; 0.1510 0.8818 0.1328; 0.1803 0.6612 0.8246; 0.0680 0.6592 0.5752; 0.1786 0.6577 0.3218; 0.0615 0.6620 0.0676; 0.1030 0.3881 0.8736; 0.1342 0.3916 0.6249; 0.1176 0.3905 0.3746; 0.1325 0.3896 0.1237; 0.1742 0.1549 0.8236; 0.0689 0.1553 0.5775; 0.1816 0.1534 0.3279; 0.0688 0.1439 0.0801"}}, "run_times": ["one phase's search with PET-MAD, and its r²SCAN+rVV10 relaxations in our DFT code, 6 runs (95 atoms): 733 to 2,162 s each on 8 vCPUs (AMD EPYC, Intel Xeon).", "r²SCAN+rVV10 relaxations and responses to fields and strains, for 3 phases, in our DFT code (95 atoms): 3,422 s on 16 vCPUs (AMD EPYC).", "the phases relaxed again in r²SCAN, in our DFT code, with steps from PET-MAD (95 atoms): 223 s on 8 vCPUs (Intel Xeon).", "r²SCAN relaxations and responses to fields and strains, for 3 phases, in our DFT code (95 atoms): 1,480 s on 16 vCPUs (Intel Xeon).", "the phases relaxed again in PBEsol, in our DFT code, with steps from PET-MAD (95 atoms): 110 s on 8 vCPUs (AMD EPYC).", "PBEsol relaxations and responses to fields and strains, for 3 phases, in our DFT code (95 atoms): 1,431 s on 16 vCPUs (Intel Xeon).", "the phases relaxed again in LDA, in our DFT code, with steps from PET-MAD (95 atoms): 202 s on 8 vCPUs (Intel Xeon).", "LDA relaxations and responses to fields and strains, for 3 phases, in our DFT code (95 atoms): 1,887 s on 16 vCPUs (Intel Xeon).", "HSE06 relaxations and responses to fields and strains, for 3 phases, in our DFT code (95 atoms): 404 s on one H100."]}